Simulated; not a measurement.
{"formula": "Hf3ZrO8", "space_group": "I-42m", "property": "point defect", "of": {"defect": "Nb on Zr's site"}, "method": {"name": "r²SCAN supercell at one k-point, searched from several starting structures in PBEsol, relaxed in VASP, given its energies by single points in our DFT code, corrected for its size, and set against HSE06's band edges, with VASP's changes of energy in a larger supercell of 144 atoms", "program": "VASP 6.6.1 for the supercells' structures, with our DFT code for their energies, our DFT code for the band edges and the permittivity, and pydefect 0.10.1 for the correction", "known_error": "Twenty donors' levels were 0.15 eV from measured ones on average, but the seven deeper than 0.1 eV were 0.4 off and the worst 1.4; formation energies were 0.5 eV off for Schottky and Frenkel pairs, nearly all in halides, and a like calculation of neutral oxygen vacancies was 0.8 eV off; those tests had no larger supercell. All those tests but the oxygen vacancies' had VASP's energies for the supercells, and not our DFT code's. The cells weren't relaxed again in our DFT code, which would usually change the energies only slightly. A capture's relaxation and emission peak are more sensitive to that."}, "notes": ["Charges from +1 to −1 were calculated, in a supercell of 60 atoms whose images lie 9.6 Å apart. There, at one mean-value k-point, away from Γ, VASP relaxed ten defect structures with PBEsol, and then, with r²SCAN, the best at each charge that the defect held. A relaxation stops, often at its first step in the second functional, once it is predicted to gain under 4 meV more in the first or 8 meV in the second, and that gain is counted. One that runs out of steps may have up to 50 meV left. The size correction (after Kumagai and Oba) uses a static permittivity of 17 to 129 by axis.", "Where Nb has a partly filled d or f shell, its levels are less sure, since r²SCAN misplaces such a shell.", "Each charge's spin was chosen in PBEsol, at a k-point that splits degenerate levels, so a higher one may be the true one. Only the nearest neighbours are listed, so longer bonds may be left out. HSE06 often makes so wide a gap too narrow, by a few tenths of an eV or, in the widest, by over 2 eV, so levels may lie further from one edge or both than is given, and one just inside the true gap may be missed. The edges' error also passes into the formation energies of charged states, and of those with a shallow or localised carrier.", "The remaining notes are on the crystal's structure and ground state.", "The gap in r²SCAN is typically 20 to 30% too narrow, by our tests."], "caution": "Some of these results are doubtful; see the notes after them.", "values": {"host_band_gap_eV": 6.15, "stable_charges": [1, 0, -1], "transition_levels": [{"charges": "+1/0", "above_valence_band_eV": 4.17, "below_conduction_band_eV": 1.99}, {"charges": "0/-1", "above_valence_band_eV": 4.59, "below_conduction_band_eV": 1.56}], "formation_energy_with_fermi_level_at_valence_band_top_eV": {"+1": -3.7, "0": 0.47, "-1": 5.05}, "formation_energy_with_fermi_level_in_mid_gap_eV": -0.63, "growth_for_these_energies": {"favours_the_defect": "most", "chemical_potentials_from_elements_at_0_K_eV": {"Nb": -1.34, "Zr": -4.18}, "in_equilibrium_with": ["the phases into which the crystal would decompose, in its place", "solid HfO₂ from the Materials Project", "solid NbO₂ from the Materials Project"]}, "unpaired_electrons": {"+1": 0, "0": 1, "-1": 2}, "capture_of_a_carrier": {"charge_before": 0, "captures": "hole", "zero_phonon_line_eV": 4.17, "relaxation_energy_eV": 1.0, "mean_phonon_energy_meV": 67, "huang_rhys_factor": 15.0, "classical_barrier_to_nonradiative_capture_eV": 2.49, "emission_peak_if_radiative_eV": 3.16, "emission_width_at_300_K_eV": 0.66}}, "structure": {"cell": {"a": 5.067, "c": 10.419}, "sites": [["Hf", "2a", 0, 0, 0], ["Hf", "4d", 0, 0.5, 0.25], ["Zr", "2b", 0, 0, 0.5], ["O", "8i", 0.2487, 0.2487, 0.0985], ["O", "8i", 0.2498, 0.2498, 0.3478]], "relaxed_in": "r²SCAN", "starting_structure": "an ordered model of a disordered alloy, made by putting other elements into a structure from the Materials Project or the Crystallography Open Database and relaxing it with the learned potential PET-OMat"}, "ground_state": {"method": "r²SCAN", "program": "our DFT code", "energy_above_hull_meV_per_atom": 43, "magnetic_order": "none"}, "notes_on_the_results": {"notes": ["Aligned by the mean electrostatic potential, HSE06's valence-band top lies 0.68 eV below r²SCAN's, and its conduction-band bottom 0.45 eV above r²SCAN's, whose gap is 5.02 eV with the supercell's settings. These values leave out spin–orbit coupling, which hardly changes the ground state's gap. Unless it is said below, a deep level stays put while those edges move, so its depth changes by that edge's shift.", "The formation energies and levels are from single points in our DFT code with r²SCAN, at the same k-point, on the structures that VASP relaxed: the perfect cell's and the defect's at charges of +1, 0 and −1. The elements' energies are our DFT code's too, as the chemical potentials are. The structures, the spins, the orbitals that decide which states count, the changes in the larger supercell and the relaxation that follows a capture are VASP's. So are r²SCAN's own gap and band edges above, and the energy by which the perfect crystal traps a carrier, which therefore compares only roughly with the energies here.", "With r²SCAN, VASP also relaxed the states that are stable or nearly so in a larger supercell, of 144 atoms whose images lie 11.9 Å apart, and corrected them likewise. That changed their energies by +0.03 eV at +1, −0.01 eV at 0 and +0.04 eV at −1. The results include those changes, while the structures, the relaxation that follows a capture and any other state's energy are the first cell's. Counting from the valence-band top, the first cell alone gave (+1/0) at 4.21 eV; (0/−1) at 4.54 eV.", "At a charge of +1, it has 8 O at 1.96 to 2.43 Å, where Zr had 8 O at 2.07 to 2.39 Å. At a charge of 0, with one unpaired electron and 92% of the atoms' spin on one Nb, it has 8 O at 2.03 to 2.43 Å, where Zr had 8 O at 2.07 to 2.39 Å. At a charge of −1, with two unpaired electrons and 92% of the atoms' spin on one Nb, it has 8 O at 2.15 to 2.41 Å, where Zr had 8 O at 2.07 to 2.39 Å.", "These energies put the crystal 43 meV per atom above its competing phases of other formulas, so it is taken as level with them, which narrows the chemical potentials' range or fixes them.", "At a charge of 0 the defect can capture a hole from the valence-band top, which frees 4.17 eV. The atoms then move, by 2.9 amu^½ Å in mass-weighted distance, and give 1.00 eV to phonons, so the emission peaks at 3.16 eV. Of that relaxation, 0.45 eV is the correction for the cell's size, mostly for the ions' polarisation beyond it. The motion and its forces are only those within the cell. By the forces that set off that motion, the phonons' mean energy is 67 meV, and so the Huang–Rhys factor is 15. That makes the band 0.61 eV wide at half its height in the cold, and 0.66 eV at 300 K. The two states' parabolas cross 2.5 eV up, which is the classical barrier to capture without light. Any error in HSE06's gap passes into these energies. Stiff modes rule the phonons' mean energy, so the Huang–Rhys factor is a lower bound. The hole is taken from its band's edge, though by this method it first traps itself in this crystal, by 0.64 eV, which would lower the zero-phonon line by as much. In our tests in GaN, this method's emission peaks were 0.15 to 0.9 eV too low.", "O₂ is taken as no richer than at 1000 K and 1 bar, and all else is at 0 K. With the Fermi level less than 3.70 eV above the valence-band top, or less than 1.10 eV below the conduction-band bottom, its energy is below zero, so it would form until it had pushed the Fermi level back."]}, "run_times": {"this_property": ["Our DFT code, HSE06 single point with band energies (12 atoms, 75 k-points, bands at 6 k-points): 74 s on 16 vCPUs (AMD EPYC).", "Our DFT code, r²SCAN single point with band energies (12 atoms, 147 k-points, bands at 4 k-points): 9 s on 4 vCPUs (AMD EPYC).", "Our DFT code, r²SCAN DFPT Γ-point phonons, permittivity and Born charges with their ground state (12 atoms, 75 k-points, further k-points of its own for the field's response): 20 s on 16 vCPUs (AMD EPYC).", "pydefect, finite-size charge corrections, 13 runs: 2 to 4 s each on 4 vCPUs, summing to 30 s.", "Our DFT code, r²SCAN single point, 4 runs (60 atoms, 1 k-point): from 14 s (charged cell) to 45 s (spin-polarised) on 4 vCPUs (Intel Xeon), summing to 2.0 min.", "Its runs, timed or not, include those on the perfect crystal, and any on an element, but not those behind its hull of competing phases."]}}